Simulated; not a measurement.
{"formula": "Cs2RbAs", "space_group": "P6_3/mmc", "property": "effective masses", "method": {"name": "r²SCAN+rVV10 without spin–orbit coupling or phonons, as the bare bands' conductivity masses, averaged over each edge's carriers at 300 K", "program": "The DFT code and BoltzTraP2 26.3.1"}, "notes": ["A carrier's mass is the harmonic mean over directions.", "The distance to the next band is the least at one k-point, among the states within 0.1 eV of the edge."], "caution": "Some of these results are doubtful; see the notes after them.", "values": {"electron_mass_mₑ": 0.21, "electron_masses_by_direction_mₑ": {"in the ab plane": 0.22, "along c": 0.2}, "electron_density_of_states_mass_mₑ": 0.2, "effective_density_of_conduction_states_at_300_K_per_cm3": 2.2e+18, "conduction_bottom_at": "Γ", "distance_to_the_next_conduction_band_eV": 1.58, "hole_mass_mₑ": 1.8, "hole_masses_by_direction_mₑ": {"in the ab plane": 1.9, "along c": 1.7}, "hole_density_of_states_mass_mₑ": 3.5, "effective_density_of_valence_states_at_300_K_per_cm3": 1.6e+20, "valence_top_at": "M", "distance_to_the_next_valence_band_eV": 0.1}, "structure": {"cell": {"a": 6.056, "c": 11.28}, "sites": [["Cs", "4f", "1/3", "2/3", 0.5828], ["Rb", "2b", 0, 0, 0.25], ["As", "2c", "1/3", "2/3", 0.25]], "relaxed_in": "r²SCAN+rVV10", "starting_structure": "a calculated one, made by putting other elements into a structure from the Materials Project or the Crystallography Open Database and relaxing it with the learned potential PET-OMat"}, "ground_state": {"method": "r²SCAN+rVV10", "program": "dft", "energy_above_hull_meV_per_atom": 0, "magnetic_order": "none"}, "notes_on_the_results": {"notes": ["The gap of these bands, 0.20 eV, is well under HSE06's with spin–orbit coupling, 0.49, so a light band's mass is probably too light.", "The remaining notes are on the crystal's structure and ground state.", "In r²SCAN+rVV10, a gap as narrow as this crystal's is often half the real one, or less."], "on_the_method": {"known_error": "These bands' gap is far from HSE06's, which our tests don't cover, and a light band's mass can then be off by a factor of two or more."}}, "run_times": {"this_property": ["r²SCAN+rVV10 single point with band energies, 2 runs (8 atoms, 75 k-points): 14 s (bands at 13 k-points) and 15 s (bands at 24 k-points) on 4 vCPUs (Intel Xeon).", "r²SCAN+rVV10 single point with band energies, 4 runs (8 atoms, 75 k-points): from 7 s to 16 s (both of those: bands at 320 k-points) on 16 vCPUs, summing to 42 s.", "BoltzTraP2, band interpolation and Boltzmann transport (8 atoms, 6 bands, 224 irreducible k-points): 8 s on 4 vCPUs (AMD EPYC).", "Together these used 14 vCPU-minutes."]}}